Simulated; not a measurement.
{"formula": "V2O5", "space_group": "Fdd2", "property": "refractive index and optical absorption", "method": {"name": "r²SCAN by independent particles, moved to HSE06's gap, without excitons, local fields, phonons or spin–orbit coupling", "program": "dft", "known_error": "In our tests on 54 crystals with direct gaps over 1.2 eV, it missed the refractive index measured below the gap by 3% on average, while Abbe numbers were about a quarter too high, and absorption near the edge was often only half the measured."}, "notes": ["The onsets share the error of HSE06's gap. In our tests on 35 oxides of early transition metals to which it gave over 4 eV, HSE06's gap was always wider than the measured one, mostly an edge of absorption, by 1.0 eV on average.", "Coordinates of k are in the reciprocal axes of the conventional cell.", "The remaining notes are on the crystal's structure and ground state.", "In our tests on thirteen oxides of pentavalent V, the gap in r²SCAN was from 13% narrower than the measured one to 30% wider, and more often wider."], "caution": "The crystal's structure or ground state is in some doubt; see the notes after the results.", "values": {"refractive_index_at_long_wavelengths": 1.82, "electronic_permittivity": 3.32, "refractive_index_at_589_nm": 1.88, "refractive_index_at_589_nm_by_polarisation": {"along a": 1.9, "along b": 1.87, "along c": 1.89}, "birefringence_at_long_wavelengths": 0.037, "birefringence_at_589_nm": 0.032, "abbe_number": 18, "onset_of_direct_absorption_at_1_per_μm_eV": 4.4, "onset_above_band_gap_eV": 0.06, "onset_of_direct_absorption_at_10_per_μm_eV": 4.49, "direct_absorption_at_589_nm_per_μm": 0, "efficiency_of_an_ideal_solar_cell_0.5_μm_thick_by_direct_absorption_percent": 0.0}, "measured": ["Measured on V2O5 (Pmmn): electronic permittivity 4.", "Measured on V2O5 (Pmmn): refractive index 2.42."], "structure": {"cell": {"a": 10.146, "b": 19.975, "c": 5.525}, "sites": [["V", "16b", 0.0423, 0.0802, 0], ["O", "8a", 0, 0, 0.1127], ["O", "16b", 0.1018, 0.372, 0.4539], ["O", "16b", 0.1345, 0.3213, 0.0006]], "relaxed_in": "r²SCAN", "starting_structure": "a calculated one from the Alexandria database"}, "ground_state": {"method": "r²SCAN", "program": "dft", "energy_above_hull_meV_per_atom": 52, "magnetic_order": "none"}, "notes_on_the_results": {"notes": ["Every transition is moved up by 1.15 eV, which makes the least direct gap 4.36 eV, as in HSE06. That is also its band gap, to within 0.02 eV.", "The transition across r²SCAN's least direct gap, at a point near k = (0.33, 0, 0), is weak: its Kane energy 2|p|²/m is 0.06 eV, as a mean over polarisations (0.00 along a, 0.18 along b and 0.00 along c). The first transition at that point whose mean Kane energy is 1 eV or more lies 0.91 eV higher.", "The polarisations' onsets lie close together: their spread, from where one reaches 1 per μm to where all do, is 0.07 eV.", "Up to 11 eV, the mean ε₂, smoothed, has peaks of 5.1 at 5.2 eV, 3.5 at 6.2 eV and 4.5 at 9.4 eV.", "The remaining notes are on the crystal's structure and ground state.", "The crystal lies 52 meV per atom above another structure of this formula, one from our own calculations in space group P4/n.", "Another structure of this formula, a measured one (COD 2020756) in space group Pmmn, lies 40 meV per atom below the crystal."]}, "run_times": {"this_property": ["HSE06 single point with band energies (14 atoms, 24 k-points, bands at 2 k-points): 21 s on 16 vCPUs (AMD EPYC).", "r²SCAN single point with independent-particle optics, 2 runs (14 atoms, 75 k-points): 21 s (1 k-point for the optics, 46 empty bands) and 3.0 min (75 empty bands) on 4 vCPUs (AMD EPYC).", "Together these used 19 vCPU-minutes."]}}